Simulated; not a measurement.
{"property": "adsorption energy", "adsorbate": "CpH", "adsorbate_name": "cyclopentadiene", "adsorbate_formula": "C5H6", "surface": "bare RuAl(110)", "series": ["Adsorption of CpH on bare silicides and aluminides, changing the compound"], "definition": "The energy of the slab with one adsorbate, less those of the relaxed clean slab and the free adsorbate, so that a negative one means binding. It has no zero-point, thermal or spin–orbit term.", "method": "Plane-wave PAW DFT, with a dipole correction and Gaussian smearing of 0.2 eV, extrapolated to none. r²SCAN+rVV10 relaxed the slabs at a cutoff of 570 eV with a shifted 2×2 mesh, and their energies are single points with a Γ-centred 3×3 mesh. rev-vdW-DF2 and vdW-DF2 each relaxed the lowest structure and its references again, with no search of its own (so a looser form may be lower in it) and with the slab scaled to its own lattice, at 510 eV (570 for vdW-DF2). The free adsorbate is in a box, at Γ with 0.01 eV of smearing, relaxed from a conformer that the learned potential OrbMol chose. The DFT code's cutoffs are the middle of a smooth edge, and its single points have its search for lower electronic states. The slab's runs have no spin, though r²SCAN+rVV10 would lower the clean one's free energy at this smearing by 0.04 eV by making it magnetic, which is probably an artefact.", "slab": "The slab was cut from the bulk crystal, with 4 atomic layers. The lowest 2 are held at the bulk's places. Its cell has 32 Ru and 32 Al, and one adsorbate on one side, which is 1.00 per nm².", "search": "The learned potential PET-MAD with D3 and another learned potential proposed poses from 240 starts and 64 further moves. DFT took a few steps in 10 trials, and went on to relax 3. The search was for the whole molecule, and didn't look for its reactions, whose products may lie much lower. Starts were put in contact, so a barrier may lie between the gas and a structure here.", "known_errors": "Against 16 measured energies of NH₃ and small organic molecules on Cu, Ag, Au and Pt, r²SCAN+rVV10 failed our check. It missed them by 0.22 eV on average (31% of their mean), always binding too strongly, and changes between like cases by 0.22 eV (42%). The other methods' errors in the energies were 11% in rev-vdW-DF2, 34% in vdW-DF2 and 55% in RPBE (4 cases). Against the RPA on its own structures, on Cu, Ru, Mo and TiN, r²SCAN+rVV10 bound molecules more strongly by 0.42 eV on average (44%, in 38 cases), and atoms and radicals by 0.45 eV (12%, in 17). rev-vdW-DF2 did so by 21% and 13%. In 70 random cases, two searches that were at least as thorough as this one differed by over 0.05 eV in five (by up to 1.2 eV, or about 50%), and in a sixth only one of them found a minimum with the molecule whole. So a lower structure is missed in a few per cent or more. In 25 cases, 1.3 to 2 times the area moved the energy by 0.02 eV on average (1%), and 0.19 at most. On ten metallic faces two more held layers moved CO's and O's energies by 0.06 eV on average (2%), and by 0.13 at most.", "adsorption_energy_eV": {"r²SCAN+rVV10": -2.25, "rev-vdW-DF2": -2.08, "vdW-DF2": -0.78}, "agreement": "The 3 functionals agree on the sign. They span 1.47 eV, or 65% of r²SCAN+rVV10's value.", "log10_of_the_desorption_rate_per_s": {"about": "Only an estimate, which takes the binding energy for the barrier. Its prefactor of 1e16 per second is assumed, and could be off by two or three powers of ten. Each 0.1 eV of error in the energy is about another, and r²SCAN+rVV10 mostly binds too strongly, so the true rate is probably higher, and may lie outside the range. A reaction may come first.", "150 °C": {"r²SCAN+rVV10": -11, "range_over_the_functionals": [-11, 7]}, "300 °C": {"r²SCAN+rVV10": -4, "range_over_the_functionals": [-4, 9]}}, "in_r²SCAN+rVV10": {"geometry": {"about": "A bond here is a distance within 0.4 Å of the sum of two covalent radii, or 0.3 Å with H.", "binding": "4 of its C are each bonded to 1 Ru of the surface.", "bonds_to_the_surface": {"adsorbate C (which had bonds to 2 C and 1 H) to surface Ru": {"ang": [2.19, 2.19, 2.25, 2.26], "bond_index_ICOBI": [0.48, 0.48, 0.37, 0.37]}}, "height_of_its_lowest_C_over_the_outermost_Al_and_Ru_ang": 2.08, "its_most_changed_bonds_free_and_adsorbed_ang": {"C–C": [[1.346, 1.433], [1.346, 1.432], [1.459, 1.495], [1.495, 1.523]]}, "largest_move_in_the_slab_but_for_H_ang": {"Ru": 0.17}, "shortest_distance_to_its_periodic_images_ang": 6.36}, "parts_of_the_energy_eV": {"straining_the_slab": 0.22, "straining_the_adsorbate": 1.57, "between_its_periodic_images_without_the_slab": 0.01, "joining_the_two_in_those_shapes": -4.05}, "rVV10's_term_within_the_whole_eV": -0.5, "bader_charges_e": {"net_on_the_adsorbate's_atoms": -0.58, "at_its_closest_bonds_before_and_after": {"adsorbate C (which had bonds to 2 C and 1 H)": [-0.05, -0.13], "surface Ru": [-1.84, -1.5]}}, "dipole_of_the_free_adsorbate_debye": 0.54, "work_function_clean_and_covered_eV": [4.82, 4.16], "d_band_centre_of_the_clean_site_from_the_fermi_level_eV": {"Ru": -0.92}, "other_relaxed_structures": [{"binding": "2 of its C are each bonded to 1 Ru of the surface; 2 of its C are each bonded to 1 Al and 1 Ru of the surface.", "closest_bonds": ["adsorbate C (which had bonds to 2 C and 1 H) to surface Ru, 2.16 Å", "adsorbate C (which had bonds to 2 C and 1 H) to surface Ru, 2.16 Å"], "energy_from_the_same_zero_eV": -2.15}], "structure": {"about": "In Å, from the slab's nearest atom, with z along the outward normal.", "cell_ang": [[11.907, 0.0, 0.0], [-5.954, 8.42, 0.0], [0.0, 0.0, 27.0]], "adsorbate": ["C -2.27 0.88 1.93", "C -2.71 -0.46 2.12", "C -1.51 -1.28 2.57", "C -0.31 -0.45 2.12", "C -0.77 0.89 1.92", "H -2.81 1.74 2.30", "H -3.67 -0.65 2.60", "H -1.51 -1.31 3.67", "H -1.50 -2.33 2.24", "H 0.64 -0.63 2.61", "H -0.23 1.76 2.29"], "nearest_atoms_of_the_slab": ["Ru 0.00 0.00 0.00", "Ru -3.03 -0.01 0.00", "Al -1.51 -2.07 -0.22", "Al -1.52 2.09 -0.20", "Al -4.48 2.13 -0.19", "Al 1.46 2.14 -0.19", "Al -4.47 -2.11 -0.16", "Al 1.45 -2.10 -0.16", "Ru -0.04 -4.22 -0.18", "Ru -2.98 -4.21 -0.18", "Ru -0.05 4.25 -0.19", "Ru -2.98 4.25 -0.19", "Ru 2.94 0.02 -0.19", "Ru -5.96 0.01 -0.19"]}}, "as_the_other_functionals_relaxed_it": {"rev-vdW-DF2": {"lattice_longer_by_percent": 0.5, "bond_from_its_C_to_Ru_ang": 2.21}, "vdW-DF2": {"lattice_longer_by_percent": 2.7, "bond_from_its_C_to_Ru_ang": 2.38}}, "orbital_levels_from_the_vacuum_eV": {"about": "An empty level within 1.2 eV of the vacuum is left out.", "r²SCAN+rVV10": {"free_adsorbate": {"highest_filled": -5.47, "lowest_empty": -1.32}}}, "runs_below": "They are those on the slab with its adsorbate, and any that ran out of memory. The references' had like inputs, and are left out with their warnings. The first steps were stopped after six on purpose, which the DFT code can call a failure.", "run_times": ["relaxations with a learned potential, and not DFT (75 atoms): 26 s on one shared H100.", "search for poses with the learned potential PET-MAD-S 1.6.0 and D3 (75 atoms): 1,471 s on 16 vCPUs (AMD EPYC).", "r²SCAN+rVV10 first steps from several poses in the DFT code, 3 runs (75 atoms): 352 to 623 s each on 8 vCPUs (AMD EPYC).", "r²SCAN+rVV10 relaxation, 2 runs (75 atoms): 218 to 266 s each on 8 vCPUs (AMD EPYC).", "r²SCAN+rVV10 single point, 2 runs (75 atoms): 325 to 531 s each on 8 vCPUs (AMD EPYC).", "rev-vdW-DF2 relaxation (75 atoms): 150 s on 8 vCPUs (AMD EPYC).", "rev-vdW-DF2 single point (75 atoms): 81 s on 8 vCPUs (AMD EPYC).", "vdW-DF2 relaxation (75 atoms): 281 s on 8 vCPUs (AMD EPYC).", "vdW-DF2 single point (75 atoms): 94 s on 8 vCPUs (AMD EPYC)."]}